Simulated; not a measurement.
{"fragment": "CH3CH2CHCH2", "formula": "C4H8", "face": "Ru(0001)", "about": "Part of a network of reactions for the thermal atomic layer deposition of Ru on itself. The slab was cut from the crystal at rev-vdW-DF2's lattice (a = 2.711, c = 4.276 Å), and is 6.4 Å thick, with its lowest 50% of atoms held. In rev-vdW-DF2's tests of this slab with Cl, CO and an adatom, a finer k-mesh than the energies' moved an energy of adsorption by up to 0.01 eV (0.5%), a wider cell (where the site was the same) by 0.01 eV (0.6%), and more held layers by 0.07 eV (3.3%), where the percentages are of those energies' mean size.", "method": "Plane-wave PAW DFT. rev-vdW-DF2 made the structures and vibrations, from starts that learned potentials proposed, and r²SCAN+rVV10, optB88-vdW and RPBE are single points on those structures. optB88-vdW is close kin to rev-vdW-DF2, so their agreement shows little, and RPBE has no dispersion, so it binds large fragments too weakly. A star marks what is adsorbed. Each fragment is alone in its cell on a clean face, where a film that grows is crowded and rough. Energies are electronic, with no zero-point energy unless they say so. The slab is Ru64, with its lowest 32 atoms held, in a cell of 1.02 nm² by 25 Å, with a dipole correction. Its k-mesh is 2×2 shifted for structures and 3×3 shifted for energies, which are extrapolated from a Gaussian smearing of 0.2 eV. Each energy had a search for lower electronic states. rev-vdW-DF2's also tested for a magnet, and the other methods have spin only where it found one. Free molecules and solids were relaxed in rev-vdW-DF2 too, in cells and meshes of their own, and each method has one cutoff for them and the slab. Atoms count as bonded within 1.22 times the sum of their covalent radii plus 0.1 Å, and hollows of different stacking aren't told apart. Wavenumbers are with the slab held still, so by the reduced mass the stretch of a bond to one of its atoms is too low, by up to about half where that atom is much the lighter.", "search": "The learned potential PET-MAD relaxed 112 starts, which were made by docking it at random sites. It then tried 64 changes to the lowest. Another learned potential relaxed 144 more starts. DFT relaxed 5 of the proposed structures.", "known_errors": ["Against 9 binding energies of H, O and small molecules on Ru, Rh and Ir, derived from measurements, the mean absolute error was 0.33 eV (29% of the mean size) in rev-vdW-DF2, 0.49 (43%) in r²SCAN+rVV10, 0.33 (29%) in optB88-vdW and 0.29 (25%) in RPBE. In rev-vdW-DF2, all of them were too strong. RPBE's error is mostly that of NH₃ and two alkanes, which it binds too weakly or not at all. In rev-vdW-DF2, 7 differences between them of over 0.2 eV (0.61 on average) were 25% off, and 100% had the right sign. So rev-vdW-DF2 missed our pass mark (0.2 eV and 25%, with differences under 50% off and 85% right in sign). Trends between faces are barely tested. No measured case had a halogen, a precursor or a large ligand, or was on Mo or a compound.", "A random 75 early fragments were searched again, about three times as hard and from another seed. In rev-vdW-DF2 that found a state over 0.1 eV lower (3% of a mean formation energy) in 6 of them, by at most 0.8 eV. The larger ones among them had had about 50 to 65 starts on PET-MAD, where later ones have 112."], "adsorption_energy_eV": {"reaction": "CH3CH2CHCH2(g) → CH3CH2CHCH2*", "rev-vdW-DF2": -1.59, "r²SCAN+rVV10": -1.92, "optB88-vdW": -1.46, "RPBE": -0.28, "range": "1.64 eV, 125% of their mean size (0.46 eV without RPBE)", "signs": "agree"}, "formation_energy_eV": {"reaction": "4 CH4(g) → CH3CH2CHCH2* + 4 H2(g)", "rev-vdW-DF2": 1.88, "r²SCAN+rVV10": 1.97, "optB88-vdW": 1.98, "RPBE": 3.55, "range": "1.67 eV, 71% of their mean size (0.10 eV without RPBE)", "signs": "agree"}, "desorption": {"about": "Whole, by detailed balance with an ideal gas, assuming that every collision sticks with no barrier, on 15 sites a nm². It may react sooner. The adsorbate's atoms vibrate harmonically on a rigid slab, with imaginary modes and those under 50 cm⁻¹ raised to that, which understates the entropy of what is loosely bound.", "°C": [200, 300, 400], "rev-vdW-DF2_zero_point_change_on_adsorbing_eV": -0.07, "free_energy_of_adsorption_at_10_Pa_eV": {"rev-vdW-DF2": [-0.32, -0.04, 0.23], "r²SCAN+rVV10": [-0.65, -0.37, -0.09], "optB88-vdW": [-0.19, 0.09, 0.36]}, "log10_rate_constant_per_s": {"rev-vdW-DF2": [0.6, 3.6, 5.7], "r²SCAN+rVV10": [-2.8, 0.8, 3.3], "optB88-vdW": [2.0, 4.8, 6.7], "range": [4.8, 4.0, 3.4]}, "unbound_at_this_structure_or_too_weakly_bound_for_a_rate_in": ["RPBE"]}, "in_rev-vdW-DF2": {"bonded": "C to 3 Ru; C to 1 Ru", "bonds_to_the_slab_Å": {"C1–Ru(s)": [2.2, 2.33, 2.34], "C4–Ru(s)": [2.16]}, "own_bonds_Å": {"C1–H2": 1.15, "C1–H3": 1.15, "C1–C4": 1.46, "C4–C6": 1.51, "C6–C9": 1.52}, "bader_charge_e": -0.29, "bader_charges_e": {"C1": -0.31, "C4": -0.1, "C6": 0.06, "C9": 0.03}, "work_function_eV": {"clean": 5.3, "with_it": 4.46}, "d_band_centre_of_the_bonded_atoms_when_clean_eV": -1.46, "largest_move_of_a_slab_atom_Å": 0.09, "wavenumbers_cm-1": "57 91 129 157 188 251 322 363 409 476 696 737 820 856 998 1013 1029 1094 1102 1153 1213 1231 1269 1335 1349 1372 1401 1423 2452 2504 2746 2809 2882 2966 2994 3018", "poses_and_their_eV_above_it_on_the_structures_mesh": [["C to 3 Ru; C to 1 Ru", 0.0], ["C to 3 Ru; H to 1 Ru; C to 1 Ru", 0.06], ["C to 2 Ru (×2); H to 1 Ru (×2)", 0.15]], "structure_Å": "C1 0.00 0.00 1.70; H2 -1.00 -0.48 1.98; H3 -0.05 1.11 1.97; C4 1.16 -0.70 2.25; H5 1.94 -0.05 2.66; C6 0.96 -1.99 3.02; H7 0.19 -2.62 2.52; H8 0.54 -1.73 4.01; C9 2.24 -2.78 3.23; H10 2.07 -3.67 3.85; H11 3.03 -2.17 3.68; H12 2.65 -3.16 2.26; Ru(s) 1.30 -0.76 0.09; Ru(s) -0.06 1.63 0.02; Ru(s) -1.44 -0.76 0.02"}, "run_times": ["a search for a fragment's poses with the learned potential PET-MAD (76 atoms): 418 s on 16 vCPUs (AMD EPYC).", "relaxations with a learned potential, and not DFT (76 atoms): 24 s on one shared H100.", "rev-vdW-DF2 relaxation of a slab, 6 runs (64 to 76 atoms): 29 to 281 s each on 16 vCPUs (AMD EPYC).", "rev-vdW-DF2 single point on a slab, with a search for lower electronic states, 3 runs (64 to 76 atoms): 18 to 319 s each on 16 vCPUs (AMD EPYC).", "r²SCAN+rVV10 single point on a slab, with a search for lower electronic states, 2 runs (64 to 76 atoms): 115 to 144 s each on 16 vCPUs (AMD EPYC).", "optB88-vdW single point on a slab, with a search for lower electronic states, 2 runs (64 to 76 atoms): 35 to 86 s each on 16 vCPUs (AMD EPYC).", "RPBE single point on a slab, with a search for lower electronic states, 2 runs (64 to 76 atoms): 31 to 55 s each on 16 vCPUs (AMD EPYC).", "rev-vdW-DF2 force constants of an adsorbate by finite differences in the DFT code, 2 runs (76 atoms): 719 to 755 s each on 16 vCPUs (AMD EPYC)."]}